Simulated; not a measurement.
{"formula": "Zr5Al", "space_group": "P4/mmm", "property": "electric field gradients and quadrupole couplings", "method": {"name": "r²SCAN", "program": "dft", "known_error": "In our tests on 74 crystals, 83 quadrupole couplings of various elements lay typically 10% from the measured ones, and within 25% four times in five, though small ones can be far off."}, "notes": ["The gradients are for atoms at rest. Vzz is the tensor's principal value of largest size. A coupling is the size of eQVzz/h, for the isotope's tabulated quadrupole moment Q (Stone, IAEA, INDC(NDS)-0833, 2021). A site's number counts its element's sites in the structure's order."], "caution": "Some of these results are doubtful; see the notes after them.", "structure": {"cell": {"a": 3.166, "c": 13.19}, "sites": [["Zr", "1a", 0, 0, 0], ["Zr", "2g", 0, 0, 0.3496], ["Zr", "2h", 0.5, 0.5, 0.1732], ["Al", "1d", 0.5, 0.5, 0.5]], "relaxed_in": "r²SCAN", "starting_structure": "a calculated one from the Alexandria database"}, "values": {"sites": {"Zr1": {"Vzz_1e21_V_per_m2": 0.99, "asymmetry": 0.0, "isotope": "91Zr", "quadrupole_coupling_size_MHz": 4.22, "highest_NQR_line_MHz": 1.27}, "Zr2": {"Vzz_1e21_V_per_m2": 1.22, "asymmetry": 0.0, "isotope": "91Zr", "quadrupole_coupling_size_MHz": 5.2, "highest_NQR_line_MHz": 1.56}, "Zr3": {"Vzz_1e21_V_per_m2": -0.93, "asymmetry": 0.0, "isotope": "91Zr", "quadrupole_coupling_size_MHz": 3.96, "highest_NQR_line_MHz": 1.19}, "Al": {"Vzz_1e21_V_per_m2": -1.97, "asymmetry": 0.0, "Vzz_axis": "along c", "isotope": "27Al", "quadrupole_coupling_size_MHz": 6.97, "highest_NQR_line_MHz": 2.09}}}, "ground_state": {"method": "r²SCAN", "program": "dft", "energy_above_hull_meV_per_atom": 95, "magnetic_order": "none"}, "notes_on_the_results": {"notes": ["By Löwdin's projections, Al's p orbital along the axis of Vzz holds 0.92 electrons, and the two across it 0.76 each on average. These counts move charge from anions to cations, so they compare only between sites with like neighbours, and to about 0.03 electron. In our tests an imbalance of under 0.2 electron followed the gradient poorly.", "At Zr1, Zr2 and Zr3, a coarser mesh of k-points may change the gradient by up to a quarter, or by 0.04 × 10²¹ V/m² where it is small.", "The remaining notes are on the crystal's structure and ground state.", "Another structure of this formula, one from Alexandria in space group Cmmm, lies 58 meV per atom below the crystal."]}, "run_times": {"this_property": ["r²SCAN single point with electric field gradients (6 atoms, 2,888 k-points): 11 s on 16 vCPUs (Intel Xeon).", "r²SCAN single point with electric field gradients (6 atoms, 1,452 k-points): 26 s on 4 vCPUs (Intel Xeon).", "r²SCAN single point (6 atoms, 676 k-points): 21 s on 4 vCPUs (Intel Xeon).", "Together these used 6.1 vCPU-minutes."]}}